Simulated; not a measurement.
{"formula": "La5Pd2Al3", "space_group": "Cmcm", "property": "orbital make-up of the electronic states", "method": {"name": "r²SCAN, with Löwdin's projections of the states", "program": "our DFT code", "known_error": "In our tests on 61 crystals, our DFT code and VASP agreed within 0.05 eV on a centre and 1 point on a share nine times in ten, but another choice of orbitals often changes a share by 10 to 60% of itself, and typically moves a centre by 0.1 eV, or by 0.3 for an early metal's d and 0.7 for a metal's p."}, "notes": ["Our DFT code projects the states on free atoms' orbitals, made orthogonal by Löwdin's method, and our own script averages over energy, so counts and shares are approximate.", "A shell's centre is the mean energy of the middle 80% of its filled states, over all its element's atoms, and its marks are the means around their 10% and 90% points. Its count includes its share of the bonds, so a formally empty shell has one too.", "Energies are from the Fermi level, and states are counted down to −12 eV, or −17 for La 5d and Al 3p. A shell may have gaps between its marks, so its centre is a mean and needn't be a level. Weight in a distant band can pull a mark far out, and the centre too.", "Densities of states are of both spins, and are converged to about 5%, except beside narrow peaks and in dips. Those at the Fermi level are averaged over about 0.1 eV, so beside a steep edge they take in its tail.", "The rest of the states lies in shells that aren't named, such as most elements' outer s, or in no orbital, as between the atoms. Most metals' empty p shells aren't projected on, so their neighbours' counts and shares take in part of that weight.", "The d shell of La is wide enough to take in part of the neighbours' states, so its weight in the filled states and at the Fermi level can be too high.", "The f shell of La is empty in the free atom, so its count is mixed in from other states, and its weight in the filled states and at the Fermi level depends much on the projection."], "structure": {"cell": {"a": 14.471, "b": 7.115, "c": 10.576}, "sites": [["La", "4c", 0, 0.1157, 0.25], ["La", "8e", 0.369, 0, 0], ["La", "8g", 0.2152, 0.7552, 0.25], ["Pd", "8f", 0, 0.1792, 0.5639], ["Al", "4c", 0, 0.5985, 0.25], ["Al", "8e", 0.1498, 0, 0]], "relaxed_in": "r²SCAN", "starting_structure": "a calculated one from the Open Quantum Materials Database"}, "values": {"filled_shells": {"La 5d": {"electrons_per_atom": 2.2, "centre_eV": -1.52, "lower_mark_eV": -4.5, "upper_mark_eV": -0.2}, "La 4f": {"electrons_per_atom": 0.1, "centre_eV": -1.24, "lower_mark_eV": -4.0, "upper_mark_eV": -0.1}, "Pd 4d": {"electrons_per_atom": 9.2, "centre_eV": -3.63, "lower_mark_eV": -4.8, "upper_mark_eV": -2.7}, "Al 3p": {"electrons_per_atom": 2.1, "centre_eV": -1.51, "lower_mark_eV": -3.8, "upper_mark_eV": -0.3}}, "states_at_the_fermi_level_per_eV_per_atom": 0.76, "mean_states_per_eV_per_atom_in_ranges_from_the_fermi_level": {"−1.5 to 0 eV": 0.84, "−0.3 to 0 eV": 0.93, "0 to 0.3 eV": 0.62, "0 to 1.5 eV": 0.98}, "shares_at_the_fermi_level_percent": {"La 5d": 59, "Al 3p": 20, "La 4f": 6, "Pd 4d": 5, "the rest": 9}, "states_at_the_fermi_level_per_eV_per_atom_of_its_element": {"La 5d": 0.9, "La 4f": 0.094, "Pd 4d": 0.19, "Al 3p": 0.51}}, "ground_state": {"method": "r²SCAN", "program": "our DFT code", "energy_above_hull_meV_per_atom": 29, "magnetic_order": "none"}, "notes_on_the_results": {"notes": ["Within 1.5 eV of the Fermi level the density of states, per eV and atom and averaged over about 0.1 eV, is highest (1.25) at +1.00 eV. Within 1.5 eV of the Fermi level it is lowest (0.57) at the lower end of that range."]}, "run_times": {"this_property": ["Our DFT code, r²SCAN single point with density of states (20 atoms, 144 k-points, 847-point k-mesh for the density of states): 64 s on 16 vCPUs (AMD EPYC)."]}}